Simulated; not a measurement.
{"formula": "BeAlSiO4(OH)", "space_group": "P2_1/c", "property": "the elastic constants, and the bulk, shear and Young's moduli, in a hybrid", "method": {"name": "small strains in a hybrid, starting from the crystal as relaxed in B3LYP", "program": "dft", "run_in": "B3LYP", "as_run": ["The DFT code strained the relaxed crystal in B3LYP. Its stresses are corrected for a coarse k-mesh by runs of r²SCAN."], "in_general": "The crystal is strained slightly along each independent direction, in the hybrid that relaxed it and its own magnetic order. Each cell's atoms are relaxed on a coarse k-mesh, and r²SCAN's change of stress on a fine one corrects for that, except in a magnetic or correlated insulator, or where a strain nearly closes r²SCAN's gap. The moduli are Hill's means at 0 K. The DFT code relaxes the crystal and each strained cell's atoms, and gives the stresses. Our own scripts combine them and fit the constants."}, "notes": ["The DFT code strained the relaxed crystal in B3LYP. Its stresses are corrected for a coarse k-mesh by runs of r²SCAN."], "values": {"bulk_modulus_in_GPa": 154, "shear_modulus_in_GPa": 99, "Young's_modulus_in_GPa": 244}, "structure": {"cell": {"a": 4.659, "b": 14.439, "c": 4.803, "beta": 100.42}, "sites": [["Be", "4e", 0.0438, 0.1989, 0.3244], ["Al", "4e", 0.4565, 0.5552, 0.2496], ["H", "4e", 0.5105, 0.2037, 0.4718], ["Si", "4e", 0.0363, 0.6008, 0.6779], ["O", "4e", 0.0216, 0.6999, 0.8437], ["O", "4e", 0.152, 0.6238, 0.3815], ["O", "4e", 0.2651, 0.5341, 0.8822], ["O", "4e", 0.2858, 0.0522, 0.9005], ["O", "4e", 0.3773, 0.1673, 0.3393]], "relaxed_in": "B3LYP", "starting_structure": "a measured one from the Crystallography Open Database"}, "notes_on_the_results": {"notes": ["Elastic constants in GPa (atoms relaxed under strains of about 1%, x along a and y in the plane of a and b): C₁₁ = 283, C₁₂ = 81.9, C₁₃ = 101, C₂₂ = 263, C₂₃ = 82.4, C₃₃ = 318, C₄₄ = 108, C₅₅ = 113, C₆₆ = 81.0, C₁₅ = 17.6, C₂₅ = 18.0, C₃₅ = −10.6, C₄₆ = 13.8.", "A polycrystal, by Hill's mean: bulk modulus 154 GPa, shear modulus 98.5 GPa, Young's modulus 244 GPa, Poisson's ratio 0.24.", "Held at the hybrid's lattice and not its own, and with its atoms relaxed, r²SCAN gives a bulk modulus of 149 GPa and a shear modulus of 98.1 GPa."]}, "run_times": {"this_calculation": ["r²SCAN relaxation in a fixed cell for the elastic constants, 9 runs (36 atoms, 72 k-points): from 14 s (5 steps) to 1.9 min (6 steps) on 16 vCPUs, summing to 4.6 min.", "B3LYP relaxation in a fixed cell for the elastic constants, 8 runs (36 atoms, 12 k-points): from 12 s (3 steps) to 20 s (4 steps) on 16 vCPUs (AMD EPYC), summing to 2.0 min.", "r²SCAN single point for the elastic constants, 8 runs (36 atoms, 12 k-points): 9 to 10 s each on 4 vCPUs (Intel Xeon), summing to 78 s.", "r²SCAN single point for the elastic constants, 8 runs (36 atoms, 72 k-points): 5 to 30 s each on 16 vCPUs, summing to 1.8 min.", "Together these used 2.3 vCPU-hours."]}}